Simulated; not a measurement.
{"formula": "Cu2O(AsO4)", "space_group": "Pnnm", "property": "relaxed structure and formation energy", "method": {"name": "r²SCAN", "program": "dft", "known_error": "On oxides and halides in our tests, it missed measured formation enthalpies by 0.07 eV per atom and volumes by 1% on average. Its competing phases and elements may have used any of our builds. Put on one zero, their energies agreed within 0.13 meV per atom in nine of ten, but about one magnetic run in fifty ended in another state."}, "notes": ["A learned potential took the relaxation's first steps, and DFT finished it. No distortion of lower symmetry was looked for, except any that an order of spins or orbitals brings, so the crystal may be unstable against one.", "The hull is built from a list of measured and predicted phases of these elements, in the same method. Most of those were relaxed by a learned potential and then loosely by DFT, which in a few left the potential's cell as it was.", "In our tests the cohesive energies of 22 transition metals missed by 0.4 eV per atom on average, and a compound carries its elements' errors in proportion.", "The states at the Fermi level are averaged over about 0.1 eV.", "A label such as Cu1 counts that element's sites, in the structure's order.", "The formation energy is relative to fcc Cu, black As (not its usual form) and O₂ molecules.", "Without a U, r²SCAN can turn an insulating oxide or halide with moments into a metal.", "r²SCAN can give a metal moments that are too large, or that the real one lacks, and can choose the wrong order."], "structure": {"cell": {"a": 8.163, "b": 8.74, "c": 5.723}, "sites": [["Cu", "4e", 0, 0, 0.2465], ["Cu", "4g", 0.3507, 0.1106, 0], ["As", "4g", 0.2653, 0.7493, 0], ["O", "4g", 0.1277, 0.068, 0], ["O", "4g", 0.3652, 0.575, 0], ["O", "4g", 0.4086, 0.891, 0], ["O", "8h", 0.152, 0.7629, 0.2438]], "relaxed_in": "r²SCAN", "before_relaxation": {"source": "a calculated one from the Materials Project", "space_group": "Pnnm", "cell": {"a": 8.103, "b": 8.753, "c": 5.745}, "sites": [["Cu", "4e", 0, 0, 0.2475], ["Cu", "4g", 0.3517, 0.1103, 0], ["As", "4g", 0.263, 0.7492, 0], ["O", "4g", 0.1284, 0.0683, 0], ["O", "4g", 0.3642, 0.5747, 0], ["O", "4g", 0.4084, 0.8917, 0], ["O", "8h", 0.1493, 0.7634, 0.2445]]}}, "values": {"formation_energy_eV_per_atom": -0.931, "energy_above_hull_meV_per_atom": 43, "cohesive_energy_eV_per_atom": 4.04, "band_gap_eV": 0.0, "states_at_fermi_level_per_eV_per_atom": 0.33, "unenhanced_sommerfeld_coefficient_mJ_per_K2_per_mol_of_atoms": 0.78, "density_g_per_cm3": 4.59, "volume_Å3_per_atom": 12.76, "magnetic_order": "antiferromagnetic", "kind_of_order_is_decided_in_this_method": true, "net_moment_μB_per_formula_unit": 0.0, "dimensions_of_bonding": 3, "is_polar": false, "nearest_neighbours_Å": {"As–O": 1.68, "Cu–O": 1.85}, "neighbours": {"Cu1": "6 O (2 at 1.85, 2 at 1.93 and 2 at 2.42 Å) [CuO₆ octahedron, uneven bonds, angles 81 to 98°]", "Cu2": "5 O (1 at 1.86, 1 at 1.96 and 3 at 1.98 Å)", "As": "4 O (2 at 1.68, 1 at 1.70 and 1 at 1.73 Å) [AsO₄ tetrahedron]", "O1": "3 Cu (2 at 1.85 and 1 at 1.86 Å)", "O2 and O3": "1 As at 1.70 to 1.73 Å and 2 Cu at 1.93 to 1.98 Å", "O4": "1 As at 1.68 Å and 2 Cu at 1.98 and 2.42 Å"}, "shortest_distances_of_other_pairs_Å": {"Cu–Cu": 2.82}, "lowest_mixture_of_other_formulas": [{"formula": "Cu3(AsO4)2", "space_group": "P-1", "share_of_atoms": 0.812, "formation_energy_eV_per_atom": -1.077, "structure_is_from": "the Materials Project"}, {"formula": "Cu3O4", "space_group": "P2_1/c", "share_of_atoms": 0.146, "formation_energy_eV_per_atom": -0.668, "structure_is_by_analogy": true}, {"formula": "O2", "space_group": "C2/m", "share_of_atoms": 0.042, "formation_energy_eV_per_atom": -0.028, "structure_is_from": "the Materials Project"}], "energy_above_that_mixture_meV_per_atom": 43}, "measured": ["Measured: volume 13.06 Å³/atom (diffraction)."], "notes_on_the_results": {"notes": ["Through its 6 O, Cu1 shares edges with 2 Cu, and corners with 4 Cu (Cu–O–Cu 124 to 128°) and 4 As. Through its 5 O, Cu2 shares an edge with 1 Cu, and corners with 4 Cu (Cu–O–Cu 124 to 128°) and 4 As. Through its 4 O, As shares corners with 8 Cu.", "Another structure of this formula, one from the Materials Project in space group P2_1/c, lies 5 meV per atom below the crystal. That structure has a formation energy of −0.936 eV per atom and 12.4 Å³ per atom, and is listed with 32 atoms in its primitive cell. On its own mesh of k-points, that structure's gap is 0.3 eV in r²SCAN (a full calculation may find another magnetic order, and a gap that differs by about 1 eV). The Materials Project or the COD lists a sample in that space group.", "The relaxed crystal is itself among the listed phases, one from the Materials Project, and the Materials Project or the COD lists a sample in its space group."]}, "run_times": {"relaxation_and_ground_state": ["The learned potential PET-MAD, first guess at the structure, which DFT may not use (32 atoms): 13 s on 4 vCPUs (AMD EPYC).", "r²SCAN single point (32 atoms, 24 k-points, spin-polarised): 36 s on 4 vCPUs (Intel Xeon).", "r²SCAN single point, 50 runs: from 10 s (32 atoms, 72 k-points, light settings) to 2.4 min (32 atoms, 72 k-points, spin-polarised, light settings) on 16 vCPUs, summing to 37 min.", "r²SCAN relaxation, 6 runs: from 20 s (32 atoms, 120 k-points, 7 steps) to 2.7 min (64 atoms, 75 k-points, spin-polarised, 11 steps) on 16 vCPUs, summing to 9.0 min.", "r²SCAN single point (32 atoms, 72 k-points, spin-polarised, light settings): 11 min on 16 vCPUs (AMD EPYC).", "r²SCAN single point with band energies (32 atoms, 240 k-points, bands at 171 k-points, spin-polarised): 2.1 min on 16 vCPUs (AMD EPYC).", "Together these used 16 vCPU-hours."]}}